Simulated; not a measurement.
{"formula": "Hg0.257Mg0.743Te", "space_group": "F-43m", "property": "random alloy", "of": {"alloy": "Hg1-xMgxTe", "x": 0.743}, "method": {"name": "r²SCAN+rVV10 on a special quasirandom cell of 70 atoms, at 0 K and without the entropy of mixing; the gap is HSE06's without spin–orbit coupling, self-consistent on one k-point, plus what a dense mesh adds in the end members, and with degenerate band edges averaged", "program": "The DFT code, and icet 4.0 for the arrangement", "known_error": "In our tests on 14 alloys of tetrahedral semiconductors, the gap (with spin–orbit coupling, where that was calculated) was on average 0.2 eV narrower than the measured one (mostly at low temperature); outside the nitrides the bowing was on average 0.1 eV off, and usually too small; and six alloys' interaction parameters lay on average 0.03 eV from those fitted to phase diagrams, usually above."}, "notes": ["The gap with spin–orbit coupling is HSE06's, less the 0.26 eV that the coupling takes from the end members' gaps in r²SCAN+rVV10, in proportion.", "HgTe's gap counts as negative, since its bands are inverted.", "The distances are means over each shared site's 4 nearest atoms.", "The formation energy is relative to solid Hg, hcp Mg and trigonal Te."], "structure": {"cell": {"a": 6.461}, "sites": [[{"Hg": 0.257, "Mg": 0.743}, "4a", 0, 0, 0], ["Te", "4c", 0.25, 0.25, 0.25]], "relaxed_in": "r²SCAN+rVV10", "starting_structure": "one between the relaxed HgTe and MgTe, both begun in the structure of HgTe, which is a measured one from the Crystallography Open Database"}, "values": {"band_gap_eV": 2.13, "band_gap_with_spin_orbit_eV": 1.87, "gap_type": "direct", "valence_top_at": "Γ", "conduction_bottom_at": "Γ", "bowing_at_this_x_eV": 1.67, "end_members_gaps_in_this_structure_eV": {"HgTe": -0.09, "MgTe": 3.33}, "mixing_energy_meV_per_atom": 8.3, "interaction_parameter_eV_per_shared_site": 0.086, "formation_energy_eV_per_atom": -0.797, "density_g_per_cm3": 4.86, "volume_Å3_per_atom": 33.71, "volume_above_vegards_law_percent": -0.1, "mean_nearest_neighbour_distances_Å": {"Hg–Te": 2.83, "Mg–Te": 2.79}}, "ground_state": {"method": "r²SCAN+rVV10", "program": "dft", "energy_above_hull_meV_per_atom": 8}, "notes_on_the_results": {"notes": ["The structure is the supercell's average, in HgTe's symmetry, and the atoms lie up to 0.07 Å from its sites. A learned potential took the relaxation's first steps, and DFT finished it."]}, "run_times": {"this_property": ["r²SCAN+rVV10 single point, 4 runs (2 atoms): from 4 s to 6 s (both of those: 9×9×9 k-mesh, spin-polarised, light settings) on 4 vCPUs (AMD EPYC), summing to 21 s.", "r²SCAN+rVV10 relaxation, 2 runs (2 atoms): 9 s (11×11×11 k-mesh, 5 steps) and 10 s (15×15×15 k-mesh, 2 steps) on 4 vCPUs (AMD EPYC).", "r²SCAN+rVV10 single point with band energies, 3 runs (2 atoms, 9×9×9 k-mesh): from 4 s (bands at 2 k-points) to 10 s (bands at 332 k-points) on 4 vCPUs (AMD EPYC), summing to 20 s.", "r²SCAN+rVV10 single point with density of states (2 atoms, 2,000 k-points): 6 s on 4 vCPUs (AMD EPYC).", "r²SCAN+rVV10+SOC single point with density of states (2 atoms, 2,000 k-points): 9 s on 16 vCPUs (AMD EPYC).", "r²SCAN+rVV10+SOC single point with band energies (2 atoms, 2,000 k-points, bands at 8 k-points): 12 s on 4 vCPUs (AMD EPYC).", "The learned potential PET-MAD, first guess at the structure, which DFT may not use (2 atoms): 10 s on 4 vCPUs (AMD EPYC).", "r²SCAN+rVV10 single point, 4 runs (2 atoms): from 4 s (8×8×8 k-mesh) to 10 s (280 k-points) on 4 vCPUs (AMD EPYC), summing to 28 s.", "r²SCAN+rVV10 relaxation (2 atoms, 5×5×5 k-mesh, 4 steps): 7 s on 4 vCPUs (AMD EPYC).", "r²SCAN+rVV10 relaxation (70 atoms, 2×2×2 k-mesh, 4 steps): 82 s on 16 vCPUs (AMD EPYC).", "r²SCAN+rVV10 single point with band energies, 4 runs (2 atoms): from 4 s to 5 s (both of those: 35 k-points, bands at 2 k-points) on 4 vCPUs (AMD EPYC), summing to 19 s.", "r²SCAN+rVV10 single point with band energies (70 atoms, 1 k-point, bands at 1 k-point): 20 s on 16 vCPUs (AMD EPYC).", "The learned potential PET-MAD, relaxations of the shaken end members, with the choice of their supercell (70 atoms): 57 s on 4 vCPUs (AMD EPYC).", "HSE06 single point with band energies, 4 runs (2 atoms, bands at 2 k-points): from 5 s (4×4×4 k-mesh) to 12 s (6×6×6 k-mesh) on 16 vCPUs (AMD EPYC), summing to 34 s.", "icet and the learned potential PET-MAD, search for a special quasirandom structure, and its relaxation to start DFT from (70 atoms): 26 s on 4 vCPUs (Intel Xeon).", "r²SCAN+rVV10+SOC single point with band energies, 2 runs (2 atoms, 35 k-points, bands at 2 k-points): 7 to 9 s each on 4 vCPUs (AMD EPYC).", "HSE06 single point with unfolded bands (70 atoms, 1 k-point, bands at 1 k-point): 10 min on 32 vCPUs (AMD EPYC).", "Together these used 6.4 vCPU-hours.", "Of these, the runs added for a random alloy's supercell (methods run: r²SCAN+rVV10, a learned potential, HSE06, r²SCAN+rVV10+SOC) used 6.3 vCPU-hours.", "A calculation may also rest on runs that weren't added for it.", "Its runs, timed or not, include those on its pure end members."]}}